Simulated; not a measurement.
{"property": "adsorption energy", "adsorbate": "CO2", "adsorbate_name": "carbon dioxide", "adsorbate_formula": "CO2", "surface": "TiN(111), with a full layer of O in the places of the next N", "series": ["Adsorption of oxidants on TiN(111), with a full layer of O in the places of the next N, changing the oxidant", "Adsorption of CO2 on TiN(111), changing how the surface is ended"], "definition": "The energy of the slab with one adsorbate, less those of the relaxed clean slab and the free adsorbate, so that a negative one means binding. It has no zero-point, thermal or spin–orbit term.", "method": "Plane-wave PAW DFT, with a dipole correction and Gaussian smearing of 0.2 eV, extrapolated to none. r²SCAN+rVV10 relaxed the slabs at a cutoff of 570 eV with a shifted 2×2 mesh, and their energies are single points with a shifted 3×3 mesh. rev-vdW-DF2 and vdW-DF2 each relaxed the lowest structure and its references again, with no search of its own (so a looser form may be lower in it) and with the slab scaled to its own lattice, at 510 eV (570 for vdW-DF2). The free adsorbate is in a box, at Γ with 0.01 eV of smearing. The DFT code's cutoffs are the middle of a smooth edge, and its single points have its search for lower electronic states. The slab's runs have no spin.", "slab": "The slab was cut from the bulk crystal, with 7 atomic layers, of which 4 are Ti. The lowest 3 are held at the bulk's places. A held layer of O covers its back. Its cell has 48 Ti, 36 N and 24 O, and one adsorbate on one side, which is 1.08 per nm².", "search": "The learned potential PET-MAD with D3 and another learned potential proposed poses from 208 starts and 24 further moves. DFT took a few steps in 10 trials, and went on to relax 4. The search was for the whole molecule, and didn't look for its reactions, whose products may lie much lower. Starts were put in contact, so a barrier may lie between the gas and a structure here.", "known_errors": "This sort of face wasn't checked against measurements. On others r²SCAN+rVV10 mostly bound small adsorbates too strongly, with mean errors of 23% for atoms, radicals and CO on bare metals, 31% for other molecules there and 41% on bare conducting compounds. Against the RPA on its own structures, on Cu, Ru, Mo and TiN, r²SCAN+rVV10 bound molecules more strongly by 0.42 eV on average (44%, in 38 cases), and atoms and radicals by 0.45 eV (12%, in 17). rev-vdW-DF2 did so by 21% and 13%. In 70 random cases, two searches that were at least as thorough as this one differed by over 0.05 eV in five (by up to 1.2 eV, or about 50%), and in a sixth only one of them found a minimum with the molecule whole. So a lower structure is missed in a few per cent or more. In 25 cases, 1.3 to 2 times the area moved the energy by 0.02 eV on average (1%), and 0.19 at most. On ten metallic faces two more held layers moved CO's and O's energies by 0.06 eV on average (2%), and by 0.13 at most.", "notes": ["The full, ordered layer is an idealised ending."], "adsorption_energy_eV": {"r²SCAN+rVV10": -0.21, "rev-vdW-DF2": -0.16, "vdW-DF2": -0.21}, "agreement": "The 3 functionals agree on the sign. They span 0.05 eV, or 24% of r²SCAN+rVV10's value.", "in_r²SCAN+rVV10": {"geometry": {"about": "A bond here is a distance within 0.4 Å of the sum of two covalent radii, or 0.3 Å with H.", "binding": "No atom of it is within bonding distance of the surface, and it has no ordinary hydrogen bond.", "pair_that_comes_nearest_to_a_bond_ang": {"adsorbate O to surface Ti": 3.65}, "height_of_its_lowest_O_over_the_outermost_O_ang": 2.71, "its_most_changed_bonds_free_and_adsorbed_ang": {"C–O": [[1.16, 1.161], [1.16, 1.161]]}, "largest_move_in_the_slab_but_for_H_ang": {"Ti": 0.01}, "shortest_distance_to_its_periodic_images_ang": 8.37}, "parts_of_the_energy_eV": {"straining_the_slab": 0.0, "straining_the_adsorbate": 0.0, "joining_the_two_in_those_shapes": -0.21}, "rVV10's_term_within_the_whole_eV": -0.14, "bader_charges_e": {"net_on_the_adsorbate's_atoms": -0.01}, "dipole_of_the_free_adsorbate_debye": 0.0, "work_function_clean_and_covered_eV": [5.64, 5.63], "d_band_centre_of_the_clean_site_from_the_fermi_level_eV": {"Ti": 0.69}, "vibrations": {"about": "Harmonic and unscaled. The slab is fixed. Modes against the surface are rough, and those under 100 cm⁻¹ aren't listed.", "free_per_cm": [2416, 1361, 668, 668], "adsorbed_per_cm": [2405, 1359, 666, 660], "change_of_zero_point_energy_on_adsorption_eV": 0.01}, "structure": {"about": "In Å, from the slab's nearest atom, with z along the outward normal.", "cell_ang": [[10.347, 0.0, 0.0], [-5.174, 8.961, 0.0], [0.0, 0.0, 26.0]], "adsorbate": ["O 0.77 -1.21 2.71", "C 0.80 -0.05 2.71", "O 0.85 1.11 2.72"], "nearest_atoms_of_the_slab": ["O 0.00 0.00 0.00", "O 2.59 1.49 0.00", "O 2.59 -1.49 0.00", "O 0.00 -2.99 0.00", "O 0.00 2.99 0.00", "Ti 0.87 -1.49 -0.93", "Ti 0.87 1.51 -0.92", "O -2.59 -1.49 0.00", "O -2.59 1.49 0.00", "Ti -1.72 0.01 -0.94"]}}, "as_the_other_functionals_relaxed_it": {"rev-vdW-DF2": {"lattice_longer_by_percent": 0.1, "distance_from_its_O_to_Ti_ang": 3.78}, "vdW-DF2": {"lattice_longer_by_percent": 2.5, "distance_from_its_O_to_Ti_ang": 3.68}}, "orbital_levels_from_the_vacuum_eV": {"about": "An empty level within 1.2 eV of the vacuum is left out.", "r²SCAN+rVV10": {"free_adsorbate": {"highest_filled": -9.39}}}, "runs_below": "They are those on the slab with its adsorbate, and any that ran out of memory. The references' had like inputs, and are left out with their warnings. The first steps were stopped after six on purpose, which the DFT code can call a failure.", "run_times": ["relaxations with a learned potential, and not DFT (111 atoms): 28 s on one shared H100.", "search for poses with the learned potential PET-MAD-S 1.6.0 and D3 (111 atoms): 1,240 s on 16 vCPUs (AMD EPYC).", "r²SCAN+rVV10 first steps from several poses in the DFT code, 3 runs (111 atoms): 480 to 1,394 s each on 8 vCPUs (AMD EPYC).", "r²SCAN+rVV10 relaxation, 2 runs (111 atoms): 462 to 474 s each on 8 vCPUs (AMD EPYC).", "r²SCAN+rVV10 forces at displaced structures, for vibrations, in the DFT code (111 atoms): 2,124 s on 8 vCPUs (Intel Xeon).", "r²SCAN+rVV10 single point, 3 runs (111 atoms): 374 to 1,989 s each on 8 vCPUs (AMD EPYC, Intel Xeon).", "rev-vdW-DF2 relaxation (111 atoms): 358 s on 8 vCPUs (AMD EPYC).", "rev-vdW-DF2 single point (111 atoms): 109 s on 8 vCPUs (AMD EPYC).", "vdW-DF2 relaxation (111 atoms): 1,803 s on 8 vCPUs (Intel Xeon).", "vdW-DF2 single point (111 atoms): 227 s on 8 vCPUs (Intel Xeon)."]}